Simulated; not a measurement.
{"formula": "C4H17B11", "space_group": "P2_1/m", "property": "relaxed structure and formation energy", "method": {"name": "r²SCAN+rVV10", "program": "dft", "known_error": "On molecular and organic crystals with hydrogen in our tests, none with a Hubbard U, it put 14 formation energies 0.1 eV per atom below their measured enthalpies, and made volumes 5% too small, on average. Its competing phases and elements may have used any of our builds. Put on one zero, their energies agreed within 0.13 meV per atom in nine of ten, but about one magnetic run in fifty ended in another state."}, "notes": ["The hull is built from a list of measured and predicted phases of these elements, in the same method. Most of those were relaxed by a learned potential and then loosely by DFT, which in a few left the potential's cell as it was.", "The formation energy leaves out zero-point energy, which matters with so much hydrogen.", "The cohesive energy is relative to free atoms, and not to free molecules.", "An organic compound can lie far above the hull and still keep, since its bonds change only over high barriers.", "The groups are judged by their atoms' distances, and leave out bonds to metals.", "A label such as C1 counts that element's sites, in the structure's order.", "Our list of phases has no other structure of this formula, so none was compared.", "In a crystal of molecules, the gap in r²SCAN+rVV10 was typically 35 to 45% narrower than by G₀W₀ in our tests."], "values": {"formation_energy_eV_per_atom": -0.104, "energy_above_hull_meV_per_atom": 67, "cohesive_energy_eV_per_atom": 4.47, "band_gap_eV": 3.58, "gap_is_direct": true, "least_direct_gap_eV": 3.58, "density_g_per_cm3": 1.12, "volume_Å3_per_atom": 8.53, "magnetic_order": "none", "covalent_groups_of_non_metals_per_formula_unit": {"C4H17B11": 1}, "dimensions_of_bonding": 0, "is_polar": false, "nearest_neighbours_Å": {"C–H": 1.09, "H–B": 1.18, "C–C": 1.43}, "neighbours": {"C1": "3 H at 1.09 Å and 1 C at 1.50 Å", "C2": "2 C at 1.43 and 1.50 Å and 3 B (1 at 1.60, 1 at 1.81 and 1 at 1.86 Å)", "H1, H2, H3, H5, H8, H9 and H10": "1 B at 1.18 to 1.19 Å", "H4, H6 and H7": "1 C at 1.09 Å", "B1, B2, B5 and B7": "1 H at 1.19 Å and 5 B at 1.73 to 1.84 Å", "B3": "1 H at 1.18 Å, 4 B (2 at 1.84 and 2 at 1.94 Å) and 2 C at 1.86 Å", "B4": "1 H at 1.19 Å, 4 B at 1.74 to 1.95 Å and 1 C at 1.81 Å", "B6": "1 H at 1.18 Å, 1 C at 1.60 Å and 4 B at 1.74 to 1.94 Å"}, "lowest_mixture_of_other_formulas": [{"formula": "CH4", "space_group": "I-43m", "share_of_atoms": 0.467, "formation_energy_eV_per_atom": -0.258, "structure_is_from": "the Materials Project"}, {"formula": "B14H16", "space_group": "C2/c", "share_of_atoms": 0.296, "formation_energy_eV_per_atom": -0.097, "structure_is_by_analogy": true}, {"formula": "B13C2", "space_group": "R-3m", "share_of_atoms": 0.237, "formation_energy_eV_per_atom": -0.093, "structure_is_from": "the Materials Project"}], "energy_above_that_mixture_meV_per_atom": 67}, "measured": ["Measured at an unlisted temperature: a = 7.055 Å, b = 11.688 Å, c = 8.026 Å and β = 115.58° (Zhang et al., Journal of the American Chemical Society, 2006; COD 4101760). The relaxed volume is 8.6% smaller. In the measured cell, the relaxed fractional coordinates put every atom but H within 0.11 Å of its measured place, and every H within 0.82 Å. A measured place of H is often rough, above all where it was found with X-rays, which hardly see H and put it too near the atom that it is bonded to.", "Measured: volume 9.33 Å³/atom (293 K, diffraction)."], "structure": {"cell": {"a": 6.871, "b": 11.144, "c": 7.871, "beta": 115.11}, "sites": [["C", "4f", 0.1495, 0.1212, 0.2537], ["C", "4f", 0.2255, 0.1856, 0.4377], ["H", "2e", 0.013, 0.25, 0.8461], ["H", "2e", 0.513, 0.25, 0.1109], ["H", "2e", 0.608, 0.25, 0.5165], ["H", "4f", 0.0071, 0.6555, 0.8437], ["H", "4f", 0.0656, 0.6137, 0.4903], ["H", "4f", 0.2616, 0.1368, 0.1904], ["H", "4f", 0.137, 0.0253, 0.2719], ["H", "4f", 0.3016, 0.0298, 0.8947], ["H", "4f", 0.2805, 0.6181, 0.1188], ["H", "4f", 0.3782, 0.0049, 0.5698], ["B", "2e", 0.1527, 0.25, 0.7945], ["B", "2e", 0.4359, 0.25, 0.9437], ["B", "2e", 0.4918, 0.25, 0.5927], ["B", "4f", 0.1006, 0.1626, 0.5965], ["B", "4f", 0.312, 0.1195, 0.8176], ["B", "4f", 0.3546, 0.1027, 0.6168], ["B", "4f", 0.4449, 0.6722, 0.1834]], "relaxed_in": "r²SCAN+rVV10", "before_relaxation": {"source": "a measured one from the Crystallography Open Database", "space_group": "P2_1/m", "cell": {"a": 7.055, "b": 11.688, "c": 8.026, "beta": 115.58}, "sites": [["C", "4f", 0.1373, 0.1257, 0.2525], ["C", "4f", 0.2137, 0.1892, 0.4353], ["H", "2e", 0.044, 0.25, 0.837], ["H", "2e", 0.494, 0.25, 0.095], ["H", "2e", 0.576, 0.25, 0.52], ["H", "4f", 0.0082, 0.6062, 0.7893], ["H", "4f", 0.046, 0.623, 0.472], ["H", "4f", 0.1537, 0.1737, 0.1625], ["H", "4f", 0.2183, 0.0571, 0.269], ["H", "4f", 0.306, 0.045, 0.887], ["H", "4f", 0.306, 0.629, 0.136], ["H", "4f", 0.371, 0.023, 0.57], ["B", "2e", 0.1555, 0.25, 0.7911], ["B", "2e", 0.4311, 0.25, 0.9331], ["B", "2e", 0.4816, 0.25, 0.5878], ["B", "4f", 0.0972, 0.1671, 0.5929], ["B", "4f", 0.3079, 0.1259, 0.8097], ["B", "4f", 0.3454, 0.1103, 0.6102], ["B", "4f", 0.4556, 0.6753, 0.1928]]}}, "notes_on_the_results": {"notes": ["DFT reaches this structure both by itself and after a learned potential has taken the relaxation's first steps. No distortion of lower symmetry was looked for, except any that an order of spins or orbitals brings, so the crystal may be unstable against one.", "Its volume ends 9% smaller than in the measured structure from which it began. The calculation leaves out thermal and zero-point expansion.", "The strongest bonds, judged by their lengths, form separate C₄H₁₇B₁₁ groups, and the shortest contact between those is H–H at 2.22 Å. Between atoms other than H it is C–B at 3.90 Å.", "The formation energy is relative to graphite, H₂ molecules and α-rhombohedral B.", "The relaxed crystal is itself among the listed phases, and the Materials Project or the COD lists a sample in its space group.", "No moments survive from a start with parallel spins.", "The band gap is direct, at a point near k = (0.07, 0, −0.08). Here k is in the reciprocal axes of the conventional cell."]}, "run_times": {"relaxation_and_ground_state": ["The learned potential PET-MAD, first guess at the structure, which DFT may not use (64 atoms): 47 s on 4 vCPUs (AMD EPYC).", "r²SCAN+rVV10 single point, 2 runs (64 atoms, 20 k-points, spin-polarised): 12 to 13 s each on 16 vCPUs (AMD EPYC).", "r²SCAN+rVV10 relaxation, 5 runs (64 atoms): from 10 s (18 k-points, 2 steps) to 29 s (20 k-points, 14 steps) on 16 vCPUs (AMD EPYC), summing to 88 s.", "r²SCAN+rVV10 single point with band energies, 3 runs (64 atoms, 18 k-points): from 9 s (bands at 12 k-points) to 18 s (bands at 57 k-points) on 16 vCPUs (AMD EPYC), summing to 38 s.", "Together these used 43 vCPU-minutes."]}}